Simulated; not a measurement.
{"formula": "BaSrNI", "space_group": "R-3m", "property": "lattice thermal conductivity", "of": {"temperature_K": 300}, "method": {"name": "the phonons' Boltzmann equation with three-phonon, four-phonon and isotope scattering, and wave-like tunnelling between branches, on forces from r²SCAN+rVV10", "program": "The DFT code, phono3py 4.13 and FourPhonon 1.3, with our own scripts for the force constants", "known_error": "In our test of r²SCAN near 300 K on 7 crystals with such strongly damped phonons, it was typically a factor of 1.4 from the measured value, and mostly too low."}, "notes": ["Ba and Sr are ordered here on sites with like surroundings, over which a real sample may mix them at random. The conductivity is the ordered model's. Scattering by disorder is left out, so the disordered alloy's may be several times lower, above all where it mixes unlike masses.", "The conductivity is a mean over directions, for the perfect lattice as it is at 0 K, whether or not that survives to this temperature.", "The force constants were fitted to the forces in 108 randomly displaced supercells, with Born charges found by perturbation theory with r²SCAN.", "The strongest bonds set the cubic forces' share, which says little of a loosely held atom.", "The carriers' medians are weighted by the heat that each mode carries, and that of the free path needn't be the product of the other two. These medians follow whichever modes still carry the heat, so more scattering can raise them.", "Branches are counted from the lowest at each wavevector.", "The phonons' mesh has 1,521 wavevectors, and a listed mode's share of the heat is that of all its equivalent wavevectors together. The modes nearest Γ also stand for the longer waves that the mesh misses, so their shares, and those of the lowest frequencies, depend on the mesh.", "Tunnelling between branches is in the conductivity, and is left out of the shares of the heat and of the medians.", "An element's sites are numbered in the order in which the structure lists them.", "Wavevectors q are in the reciprocal axes of the conventional cell.", "The values leave out spin–orbit coupling.", "The remaining notes are on the crystal's structure and ground state.", "The gap in r²SCAN+rVV10 is typically 20 to 30% too narrow, by our tests."], "caution": "Some of these results are doubtful; see the notes after them.", "structure": {"cell": {"a": 4.078, "c": 48.019}, "sites": [["Ba", "6c", 0, 0, 0.1097], ["Sr", "6c", 0, 0, 0.3856], ["N", "6c", 0, 0, 0.2543], ["I", "3a", 0, 0, 0], ["I", "3b", 0, 0, 0.5]], "relaxed_in": "r²SCAN+rVV10", "starting_structure": "a calculated one, made by putting other elements into a structure from the Materials Project or the Crystallography Open Database and relaxing it with the learned potential PET-OMat"}, "values": {"conductivity_W_per_m_K": 2.2, "conductivity_by_axis_W_per_m_K": {"a": 2.4, "b": 2.4, "c": 1.8}, "isotopically_pure_conductivity_W_per_m_K": 2.2, "conductivity_in_100_nm_grains_W_per_m_K": 1.8, "conductivity_by_axis_within_one_100_nm_grain_W_per_m_K": {"a": 2.0, "b": 2.0, "c": 1.3}, "frequency_below_which_heat_is_carried_in_100_nm_grains_cm-1": {"50%": 58, "90%": 135}, "percent_of_heat_by_the_lowest_three_branches_in_100_nm_grains": 42, "lattice_thermal_diffusivity_mm2_per_s": 1.6, "isochoric_heat_capacity_MJ_per_m3_K": 1.37, "heat_carriers": {"median_free_path_nm": 10, "median_speed_km_per_s": 1.8, "median_lifetime_ps": 6.1, "percent_of_heat_capacity_that_carries_half_the_heat": 3.8}, "frequency_below_which_heat_is_carried_cm-1": {"50%": 52, "90%": 117}, "percent_of_heat_by_frequency_cm-1": {"0 to 50": 48, "50 to 100": 38, "100 to 150": 6, "150 to 200": 1, "200 to 250": 2, "250 to 300": 2, "over 300": 4}, "percent_of_heat_by_branch": {"1": 17, "2": 14, "3": 18, "4": 7, "5": 7, "6": 4, "7 to 24": 32}, "modes_that_carry_the_most_heat": [{"branch": 3, "at": "q = (0, 0, 1/3)", "equivalent_wavevectors": 2, "frequency_cm-1": 9, "speed_km_per_s": 4.0, "lifetime_ps": 270, "percent_of_heat": 2.7}, {"branch": 3, "at": "q = (1/13, 0, 1/3)", "equivalent_wavevectors": 6, "frequency_cm-1": 27, "speed_km_per_s": 3.5, "lifetime_ps": 29, "percent_of_heat": 2.6}, {"branch": 3, "at": "q = (1/13, 0, 0)", "equivalent_wavevectors": 6, "frequency_cm-1": 27, "speed_km_per_s": 3.7, "lifetime_ps": 20, "percent_of_heat": 2.2}, {"branch": 3, "at": "q = (0, 1/13, 1/3)", "equivalent_wavevectors": 6, "frequency_cm-1": 30, "speed_km_per_s": 3.8, "lifetime_ps": 12, "percent_of_heat": 1.2}, {"branch": 3, "at": "q = (1/13, 0, 2/3)", "equivalent_wavevectors": 6, "frequency_cm-1": 30, "speed_km_per_s": 3.4, "lifetime_ps": 18, "percent_of_heat": 1.2}, {"branch": 1, "at": "q = (0, 1/13, 1/3)", "equivalent_wavevectors": 6, "frequency_cm-1": 14, "speed_km_per_s": 1.9, "lifetime_ps": 42, "percent_of_heat": 1.1}, {"branch": 1, "at": "q = (1/13, 0, 0)", "equivalent_wavevectors": 6, "frequency_cm-1": 15, "speed_km_per_s": 2.1, "lifetime_ps": 30, "percent_of_heat": 1.1}, {"branch": 2, "at": "q = (0, 1/13, 2/3)", "equivalent_wavevectors": 6, "frequency_cm-1": 18, "speed_km_per_s": 2.0, "lifetime_ps": 43, "percent_of_heat": 1.0}], "heat_capacity_weighted_anharmonic_linewidth_percent_of_frequency": 4.8, "cubic_forces_at_classical_thermal_displacements_percent_of_harmonic": 18, "four_phonon_percent_of_heat_carrying_phonons_scattering": 10, "tunnelling_percent_of_conductivity": 9}, "ground_state": {"method": "r²SCAN+rVV10", "program": "dft", "energy_above_hull_meV_per_atom": 7, "magnetic_order": "none"}, "notes_on_the_results": {"notes": ["The conductivity would be 11% higher without four-phonon scattering, and 3% lower in the relaxation-time approximation.", "Our own correction for the longest sound waves, which phono3py's mesh samples poorly, gives 2% of the conductivity.", "The grains' walls are taken to scatter every phonon. The conductivity in grains includes 0.18 W/(m K) of tunnelling, which was calculated again with the walls' scattering added to the modes' widths. The values by axis within one grain include tunnelling.", "Tunnelling isn't calculated again for the mean values without four-phonon scattering and with one isotope of each element, but is held at 0.19 W/(m K).", "By the fitted force constants, the lowest optical mode at Γ is 36 cm⁻¹, moving the atoms mostly perpendicular to c, with 68% of its kinetic energy on Ba and 29% on Sr; and the lowest mode of the waves that double the cell, at q = (0, 0, 3/2), is 21 cm⁻¹, moving the atoms mostly perpendicular to c, with 36% of its kinetic energy on Ba, 31% on Sr and 29% on I (29% on I1). Under 40 cm⁻¹ the fit can be off by tens of cm⁻¹, and can hide a weak instability. A mode can be low because its atoms are heavy, so these shares needn't show which atom is held most loosely.", "At 300 K its phonons are strongly damped. Heat then also shifts their frequencies, which is left out, and can change the value by a third or more.", "A separate calculation of its harmonic spectrum, by frozen waves, found no imaginary mode at its own wavevectors."]}, "run_times": {"this_property": ["Drawing of randomly displaced supercells: 1 s on 4 vCPUs (AMD EPYC).", "r²SCAN+rVV10 single point, 88 runs: from 5 s (40 atoms, 4 k-points) to 70 s (40 atoms, 24 k-points) on 16 vCPUs, summing to 22 min.", "r²SCAN+rVV10 single point, 24 runs (24 atoms): from 23 s (8 k-points) to 37 s (9 k-points) on 4 vCPUs (Intel Xeon), summing to 11 min.", "r²SCAN DFPT permittivity and Born charges with their ground state (8 atoms, 100 k-points, further k-points of its own for the field's response): 50 s on 16 vCPUs (Intel Xeon).", "phono3py and FourPhonon, phonon Boltzmann transport with three-phonon scattering and randomly sampled four-phonon processes, after a fit of force constants to given forces (8 atoms, 1,521 three-phonon q-points): 3.2 min on 16 vCPUs (AMD EPYC).", "Together these used 7.8 vCPU-hours."]}}